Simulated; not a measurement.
{"formula": "C12H12F6N4Si", "space_group": "P-1", "property": "band gap under pressure", "method": {"name": "r²SCAN+rVV10, from cells of slightly less and more volume with the shape and atoms relaxed, at 0 K", "program": "dft", "known_error": "In our tests of r²SCAN on nine mostly stiff crystals without moments, the gap's dE/d ln V was on average 1.0 eV from the measured one and its dE/dP 7 meV per GPa, though a soft crystal's error per GPa can be many times that."}, "notes": ["Its molecules, chains or layers are only weakly bound to one another, so the modulus, and any slope per GPa, is rough.", "The remaining notes are on the crystal's structure and ground state.", "In a crystal of molecules, the gap in r²SCAN+rVV10 was typically 35 to 45% narrower than by G₀W₀ in our tests."], "values": {"gap_slope_with_pressure_meV_per_GPa": -63.8, "gap_slope_with_log_volume_eV": 1.47, "least_direct_gap_slope_with_log_volume_eV": 2.0, "hydrostatic_bulk_modulus_GPa": 23.1}, "structure": {"cell": {"a": 6.392, "b": 6.799, "c": 8.633, "alpha": 86.41, "beta": 71.95, "gamma": 61.34}, "sites": [["Si", "1a", 0, 0, 0], ["C", "2i", 0.0528, 0.608, 0.6027], ["C", "2i", 0.1097, 0.4775, 0.3306], ["C", "2i", 0.1633, 0.5835, 0.4337], ["C", "2i", 0.3191, 0.8554, 0.4375], ["C", "2i", 0.4901, 0.9006, 0.3266], ["C", "2i", 0.5006, 0.611, 0.2166], ["N", "2i", 0.3277, 0.6737, 0.366], ["N", "2i", 0.4008, 0.2529, 0.8077], ["H", "2i", 0.0904, 0.6928, 0.6842], ["H", "2i", 0.1894, 0.4646, 0.1989], ["H", "2i", 0.1921, 0.9353, 0.5581], ["H", "2i", 0.2567, 0.2613, 0.9081], ["H", "2i", 0.4423, 0.5332, 0.8642], ["H", "2i", 0.4575, 0.9715, 0.6716], ["F", "2i", 0.0063, 0.2454, 0.0296], ["F", "2i", 0.0183, 0.0451, 0.8029], ["F", "2i", 0.3175, 0.8535, 0.9431]], "relaxed_in": "r²SCAN+rVV10", "starting_structure": "a measured one from the Crystallography Open Database"}, "ground_state": {"method": "r²SCAN+rVV10", "program": "dft", "energy_above_hull_meV_per_atom": 191, "band_gap_eV": 3.68, "magnetic_order": "none"}, "notes_on_the_results": {"notes": ["With 2% less and more volume (steps of 0.02 in ln V), and the shape and atoms relaxed, the pressure changes by +0.50 and −0.42 GPa, which is a bulk modulus of 23.1 GPa. Each 1% of volume changes a by 0.55%, b by 0.13% and c by 0.33%, and the angles too.", "The r²SCAN+rVV10 gap changes by −30 meV when squeezed and by +29 meV when stretched, so dE/d ln V is 1.47 eV and dE/dP is −63.8 meV per GPa.", "The least direct gap changes by −41 meV when squeezed and by +39 meV when stretched, so its dE/d ln V is 2.00 eV and its dE/dP is −86.4 meV per GPa."]}, "run_times": {"this_property": ["r²SCAN+rVV10 relaxation in a fixed cell, 11 runs (35 atoms, 140 k-points): from 12 s (1 step) to 68 s (4 steps) on 16 vCPUs, summing to 6.4 min.", "r²SCAN+rVV10 single point with band energies, 3 runs (35 atoms, 32 k-points, bands at 95 k-points): 9 to 10 s each on 16 vCPUs (AMD EPYC), summing to 28 s.", "Together these used 1.8 vCPU-hours."]}}